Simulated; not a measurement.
{"formula": "GdSi", "space_group": "Pnma", "property": "altermagnetism and spin splitting", "method": {"name": "r²SCAN", "program": "dft", "known_error": "Its classing of a given order agreed with a second analysis for all 137 antiferromagnets in our tests, so it is as sure as the calculated order and structure."}, "notes": ["These values belong to the calculated collinear order, which may well not be the real one, and another order would have others.", "In the calculated order, spins are opposed in half of the Gd–Gd pairs at 3.65 Å and in half at 3.70 Å. The real crystal's pattern can be another.", "The remaining notes are on the crystal's structure and ground state.", "A real form can lie above another if it is made at high pressure or temperature. DFT can also misrank two forms, as r²SCAN puts rutile above anatase, and hcp Co above bcc.", "r²SCAN can choose the wrong magnetic order in a metal."], "caution": "The crystal's structure or ground state is in some doubt; see the notes after the results.", "structure": {"cell": {"a": 8.016, "b": 3.869, "c": 5.76}, "sites": [["Gd", "4c", 0.1788, 0.25, 0.1143], ["Si", "4c", 0.037, 0.25, 0.6248]], "relaxed_in": "r²SCAN", "starting_structure": "a measured one from the Crystallography Open Database"}, "values": {"is_altermagnet": false, "largest_spin_moment_within_a_sphere_μB": 7.18, "best_other_order_less_best_altermagnet_meV_per_magnetic_atom": -35}, "ground_state": {"method": "r²SCAN", "program": "dft", "energy_above_hull_meV_per_atom": 13, "magnetic_order": "antiferromagnetic", "kind_of_order_is_decided_in_this_method": false}, "notes_on_the_results": {"notes": ["It isn't an altermagnet, since a translation takes one spin's atoms to the other's, which makes the two spins' bands the same at every k-point. Of the orders that were searched, the best altermagnet lies 35 meV per Gd higher. That compares the best order of each sort on the structure and k-points of the search's rougher runs, and so leaves out what each gains by relaxing.", "The remaining notes are on the crystal's structure and ground state.", "The crystal lies 13 meV per atom above another structure of this formula, one built by analogy with a form of YSi, in space group Cmcm.", "The magnetic order is undecided, since the lowest states are too close to rank with confidence."]}}